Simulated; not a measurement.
{"formula": "Ba2PuTaO6", "space_group": "Fm-3m", "property": "effective masses", "method": {"name": "r²SCAN without spin–orbit coupling or phonons, as the bare bands' conductivity masses, averaged over each edge's carriers at 300 K", "program": "The DFT code and BoltzTraP2 26.3.1"}, "notes": ["The distance to the next band is the least at one k-point, among the states within 0.1 eV of the edge.", "The masses are averaged over magnetic domains.", "A density-of-states mass is that of one band with both spins which would hold as many carriers.", "The moments are held in their order, which a real crystal may have lost at 300 K. Another order, even of nearly the same energy, can halve or double a heavy mass.", "Values are capped at 50 mₑ. A heavier mass is only rough, and the interpolation's noise can make it far too light.", "In reality an actinide's 5f bands are much changed by spin–orbit coupling and by correlation, which are left out, so the figures for any edge that is made of them are only a rough guide.", "The remaining notes are on the crystal's structure and ground state.", "A partly filled 5f shell has several states in r²SCAN, and a calculation can end in one that is up to 0.1 eV per atom above the lowest, with another gap and another ranking of the magnetic orders.", "r²SCAN puts the filled 5f levels of plutonium too high and the empty ones too low, so the real gap may be much wider than r²SCAN's, as it was by 1.5 to 2 eV in our tests of three dioxides.", "The ground state's two gaps alone don't show whether spin–orbit coupling has inverted the bands.", "With spin–orbit coupling a gap in r²SCAN is usually too narrow, unless the bands are inverted, so it needn't be nearer the real one than the gap without.", "r²SCAN can choose the wrong magnetic order, or give one to a crystal that really has none."], "caution": "Some of these results are doubtful; see the notes after them.", "structure": {"cell": {"a": 8.592}, "sites": [["Ba", "8c", 0.25, 0.25, 0.25], ["Pu", "4a", 0, 0, 0], ["Ta", "4b", 0.5, 0.5, 0.5], ["O", "24e", 0.268, 0, 0]], "relaxed_in": "r²SCAN", "starting_structure": "a calculated one from the Materials Project"}, "values": {"electron_mass_mₑ": 0.71, "electron_density_of_states_mass_mₑ": 1.4, "effective_density_of_conduction_states_at_300_K_per_cm3": 4e+19, "conduction_bottom_at": "Γ", "distance_to_the_next_conduction_band_of_its_spin_eV": 0.0, "distance_to_the_conduction_bottom_of_the_other_spin_eV": 0.34, "hole_mass_mₑ": "over 50", "hole_density_of_states_mass_mₑ": 40, "effective_density_of_valence_states_at_300_K_per_cm3": 6.3e+21, "valence_top_at": "Γ", "distance_to_the_next_valence_band_of_its_spin_eV": 0.01, "distance_to_the_valence_top_of_the_other_spin_eV": "over 3"}, "ground_state": {"method": "r²SCAN", "program": "dft", "energy_above_hull_meV_per_atom": 9, "magnetic_order": "ferromagnetic", "kind_of_order_is_decided_in_this_method": false}, "notes_on_the_results": {"notes": ["Spin–orbit coupling, which is left out, takes much of r²SCAN's gap, so the real masses may be far from these, and even several times lighter.", "Holes, whose edge lies at Γ: 78 mₑ in all directions. Their density-of-states mass, that of one band with both spins which would hold as many carriers as all their valleys do, is 39.9 mₑ. At the edge's own wavevector, the next band of its spin lies 0.04 eV lower. Among the states within 0.1 eV of the edge, that vertical distance falls to about 0.01 eV. The other spin's edge lies about 3.17 eV lower.", "The gap of these bands, 0.84 eV, is well under HSE06's, 1.96, so their edges may be other states than the real ones, or have other shapes.", "The remaining notes are on the crystal's structure and ground state.", "The crystal lies 9 meV per atom above another structure of this formula, one built by analogy with a form of Ba₂CeTaO₆, in space group C2/m.", "The ground state's moments on plutonium are the spins alone, without the orbital moments that spin–orbit coupling brings. The real moments on plutonium, and their order, may be quite different, or they may vanish.", "The magnetic order is undecided, since the lowest states are too close to rank with confidence.", "The gap depends on the order: in r²SCAN and on the same k-points, another state, with opposed spins and no net moment, has a gap that is 0.16 eV wider.", "A distortion to a lower symmetry strains the crystal by up to 0.6%, which is averaged out in the structure that is given."], "on_the_method": {"known_error": "We have no test on magnets or on bands as narrow as its holes', whose masses depend strongly on the functional, and whose real carriers often hop as small polarons."}}, "run_times": {"this_property": ["r²SCAN single point with band energies, 2 runs (10 atoms, 6×6×6 k-mesh, spin-polarised): 65 s (bands at 1 k-point) and 83 s (bands at 40 k-points) on 4 vCPUs (Intel Xeon).", "r²SCAN single point with band energies, 5 runs (10 atoms, 6×6×6 k-mesh, spin-polarised): from 27 s (bands at 320 k-points) to 51 s (bands at 245 k-points) on 16 vCPUs (Intel Xeon), summing to 3.1 min.", "BoltzTraP2, band interpolation and Boltzmann transport (10 atoms, 10 bands, 693 irreducible k-points): 26 s on 4 vCPUs (AMD EPYC).", "Together these used 62 vCPU-minutes."]}}